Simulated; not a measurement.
{"formula": "NiF2", "space_group": "P4_2/mnm", "property": "the elastic constants, and the bulk, shear and Young's moduli", "method": {"name": "small strains, starting from the crystal as relaxed in PBE+U (U = 6.2 eV on Ni)", "program": "our DFT code", "run_in": "PBE+U", "as_run": ["Our DFT code strained the relaxed crystal, in PBE+U."], "in_general": "The cell is strained slightly along each independent direction, its atoms are relaxed, and the elastic constants are read from the stresses, in the ground state's own method and magnetic order. The moduli are Hill's means for a dense polycrystal at 0 K. They say how a perfect crystal gives at first, and nothing of when it yields or breaks. Our DFT code, VASP or ABINIT gives the forces and stresses, and our own scripts fit the constants to them. Outside our DFT code they also relax the atoms, and they correct VASP's stress for its cutoff."}, "notes": ["Our DFT code strained the relaxed crystal, in PBE+U."], "structure": {"cell": {"a": 4.759, "c": 3.129}, "sites": [["Ni", "2a", 0, 0, 0], ["F", "4f", 0.3039, 0.3039, 0]], "relaxed_in": "PBE+U (U = 6.2 eV on Ni)", "starting_structure": "a measured one from the Crystallography Open Database"}, "values": {"bulk_modulus_in_GPa": 103, "shear_modulus_in_GPa": 42, "Young's_modulus_in_GPa": 110}, "notes_on_the_results": {"notes": ["Elastic constants in GPa (atoms relaxed under strains of about 1%, x along a and y in the plane of a and b): C₁₁ = 126, C₁₂ = 91.4, C₁₃ = 77.7, C₃₃ = 194, C₄₄ = 40.7, C₆₆ = 86.9.", "A polycrystal, by Hill's mean: bulk modulus 103 GPa, shear modulus 41.5 GPa, Young's modulus 110 GPa, Poisson's ratio 0.32."]}, "run_times": {"this_calculation": ["Our DFT code, PBE+U relaxation in a fixed cell for the elastic constants, 2 runs (6 atoms, 250 k-points, spin-polarised, 4 steps): 22 to 25 s each on 16 vCPUs (Intel Xeon).", "Our DFT code, PBE+U relaxation in a fixed cell for the elastic constants, 3 runs (6 atoms, 250 k-points, spin-polarised): from 16 s (1 step) to 41 s (5 steps) on 4 vCPUs (Intel Xeon), summing to 77 s.", "Together these used 18 vCPU-minutes."]}}